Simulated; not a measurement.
{"formula": "Cr6Ni16Si7", "space_group": "Fm-3m", "property": "Bader charges", "method": {"name": "r²SCAN, with Bader's analysis of the density", "program": "our DFT code", "known_error": "In our tests on over 100 crystals, our DFT code's and VASP's mean charges of an element differed by 0.01 e in the median, and by about 0.3 e at most, in perchlorates, where our DFT code's match a calculation with all the electrons."}, "notes": ["Sites are numbered by element in the order of the structure's list, and are given only where an element's atoms differ by 0.05 e or more.", "A range is over the atoms of one site, which the magnetic order or its distortion makes unlike.", "A Bader charge is not an oxidation state: in a salt it's usually smaller, and in an alloy it also counts how the atoms share the space.", "Our own script averages the atoms' charges, and gives any maximum of the density on a bond between two like atoms of a non-metal or metalloid to those atoms.", "Electrons between the atoms, as in an electride, count as an atom's unless the density has a maximum there.", "The remaining notes are on the crystal's structure and ground state.", "r²SCAN can give a metal moments that are too large, or that the real one lacks, and can choose the wrong order."], "caution": "The crystal's structure or ground state is in some doubt; see the notes after the results.", "values": {"mean_charges_e": {"Cr": 0.83, "Ni": -0.49, "Si": 0.41}, "charges_of_unlike_sites_e": {"Cr": {"from": 0.79, "to": 0.84}, "Ni1": -0.32, "Ni2": -0.66, "Si1": 0.67, "Si2": 0.37}, "mean_basin_volumes_Å3": {"Cr": 11.8, "Ni": 11.8, "Si": 10.9}}, "structure": {"cell": {"a": 11.031}, "sites": [["Cr", "24e", 0.3084, 0, 0], ["Ni", "32f", 0.1174, 0.1174, 0.1174], ["Ni", "32f", 0.3316, 0.3316, 0.3316], ["Si", "4a", 0, 0, 0], ["Si", "24d", 0, 0.25, 0.25]], "relaxed_in": "r²SCAN", "starting_structure": "a calculated one from the Materials Project"}, "ground_state": {"method": "r²SCAN", "program": "our DFT code", "energy_above_hull_meV_per_atom": 0, "magnetic_order": "ferrimagnetic"}, "notes_on_the_results": {"notes": ["The remaining notes are on the crystal's structure and ground state.", "A non-collinear magnetic order, of which none was calculated, is likely to be lower.", "In its magnetic order, a distortion shifts atoms by up to 0.03 Å, which is averaged out in the structure that is given."]}, "run_times": {"this_property": ["Our DFT code, r²SCAN single point with Bader charges (29 atoms, 432 k-points, spin-polarised): 3.8 min on 16 vCPUs (AMD EPYC)."]}}